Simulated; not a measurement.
{"formula": "V2O5", "space_group": "P2_1/c", "property": "Seebeck coefficient against doping and temperature", "of": {"carriers": "holes"}, "method": {"name": "Boltzmann equation at a constant relaxation time, on HSE06's bands with spin–orbit coupling, as our own script fitted them to its levels and r²SCAN's", "program": "The DFT code and BoltzTraP2 26.3.1", "known_error": "In our only tests with gaps over 1 eV in r²SCAN, on three oxides and TiCoSb, whose gaps reach 2.2 eV, it fell short of all 14 measured coefficients, typically by a third."}, "notes": ["BoltzTraP2 interpolated the bands from 237 k-points that symmetry leaves distinct, and misses further points near the edges by about 2 meV.", "Each mass is that of one parabolic band with as many holes and the same conductivity or Seebeck coefficient.", "The values without an axis are for grains of all orientations side by side. In so low a symmetry the axes are the conductivity's principal ones, which are found anew at each doping and temperature.", "While one sign of carrier conducts, the coefficient depends on how the relaxation time changes with energy, and not on its length. The second set of values has scattering in proportion to the density of states, which in doped crystals missed measurements by more, nearly always falling short, and sometimes had the wrong sign.", "Doping only moves the Fermi level in the static crystal's bands, which is crude at 10²¹ per cm³. Phonon drag and polarons are left out, and whether the crystal can be so doped or so heated isn't calculated.", "The remaining notes are on the crystal's structure and ground state.", "In our tests on thirteen oxides of pentavalent V, the gap in r²SCAN was from 13% narrower than the measured one to 30% wider, and more often wider."], "caution": "Some of these results are doubtful; see the notes after them.", "structure": {"cell": {"a": 5.078, "b": 5.363, "c": 7.907, "beta": 114.57}, "sites": [["V", "4e", 0.2901, 0.0352, 0.219], ["O", "2a", 0, 0, 0], ["O", "4e", 0.1864, 0.5587, 0.8712], ["O", "4e", 0.4305, 0.1573, 0.7801]], "relaxed_in": "r²SCAN+rVV10", "starting_structure": "a calculated one from the Alexandria database"}, "values": {"net_doping_per_cm3": [1e+18, 1e+19, 1e+20, 1e+21], "seebeck_coefficient_microvolt_per_K": {"300 K": [774, 576, 378, 187], "600 K": [840, 642, 444, 246], "900 K": [868, 670, 472, 273]}, "seebeck_coefficient_with_scattering_by_density_of_states_microvolt_per_K": {"300 K": [709, 511, 315, 137], "600 K": [814, 615, 418, 227], "900 K": [861, 663, 465, 269]}, "seebeck_coefficient_by_axis_microvolt_per_K": {"best conducting": {"300 K": [780, 582, 384, 188], "600 K": [841, 642, 444, 246], "900 K": [864, 666, 468, 268]}, "second": {"300 K": [765, 567, 369, 182], "600 K": [839, 640, 442, 246], "900 K": [882, 684, 486, 289]}, "third": {"300 K": [765, 567, 370, 185], "600 K": [842, 644, 446, 250], "900 K": [868, 670, 471, 272]}}, "conductivity_over_relaxation_time_1e18_per_ohm_m_s": {"300 K": [0.0053, 0.053, 0.52, 4.9], "600 K": [0.0038, 0.038, 0.38, 3.6], "900 K": [0.0031, 0.031, 0.3, 2.9]}, "conductivity_over_relaxation_time_by_axis_1e18_per_ohm_m_s": {"best conducting": {"300 K": [0.0096, 0.095, 0.95, 9.1], "600 K": [0.0071, 0.071, 0.7, 6.7], "900 K": [0.0056, 0.056, 0.56, 5.4]}, "second": {"300 K": [0.0032, 0.032, 0.32, 2.8], "600 K": [0.0022, 0.022, 0.22, 2.1], "900 K": [0.0018, 0.018, 0.18, 1.7]}, "third": {"300 K": [0.0031, 0.031, 0.3, 2.7], "600 K": [0.0022, 0.022, 0.22, 2.1], "900 K": [0.0018, 0.018, 0.18, 1.7]}}, "fermi_level_below_the_valence_band_top_eV": {"300 K": [-0.17, -0.11, -0.05, 0.02], "600 K": [-0.4, -0.28, -0.16, -0.04], "900 K": [-0.64, -0.47, -0.29, -0.1]}, "conductivity_mass_in_electron_masses": {"300 K": [5.3, 5.3, 5.4, 5.8], "600 K": [7.4, 7.4, 7.4, 7.8], "900 K": [9.2, 9.2, 9.2, 9.6]}, "seebeck_mass_in_electron_masses": {"300 K": [8.8, 8.8, 8.8, 8.5], "600 K": [7.3, 7.3, 7.3, 7.1], "900 K": [6.1, 6.1, 6.1, 5.9]}, "highest_power_factor_over_relaxation_time_1e10_W_per_m_K2_s": {"300 K": 17, "600 K": 22, "900 K": 22}, "doping_at_that_power_factor_per_cm3": {"300 K": 1e+21, "600 K": 1e+21, "900 K": 1e+21}, "seebeck_coefficient_at_that_power_factor_microvolt_per_K": {"300 K": 187, "600 K": 246, "900 K": 273}, "gap_of_these_bands_eV": 3.58}, "ground_state": {"method": "r²SCAN+rVV10", "program": "dft", "energy_above_hull_meV_per_atom": 63, "magnetic_order": "none"}, "notes_on_the_results": {"notes": ["The holes are so heavy that they may hop rather than move in bands, which the calculation assumes.", "The bands are r²SCAN's, corrected by a fit to HSE06's own levels at 41 k-points. Near the edges the fit misses a point that is left out of it by about 6 meV, on average.", "The bands have a gap of 3.58 eV, against a gap of 2.45 eV in r²SCAN with spin–orbit coupling.", "Within 0.3 eV of their top, the valence bands have maxima at the zone-boundary point k = (0.5, 0, 0) (one valley), at Γ (one valley, 0.02 eV lower), at the zone-boundary point k = (0.5, 0.5, −0.5) (one valley, 0.08 eV lower), at Γ (one valley, 0.09 eV lower) and further off at other points. Here k is in the reciprocal axes of the conventional cell. Valleys with a barrier of under 15 meV between them count as one.", "The highest power factor is sought among the dopings of 10¹⁷ to 10²¹ per cm³ that give the coefficient the carriers' own sign, and leave the Fermi level within 0.5 eV of the gap. At 300, 600 and 900 K it is still rising at one of those limits.", "The remaining notes are on the crystal's structure and ground state.", "The crystal lies 63 meV per atom above another structure of this formula, one from our own calculations in space group P4/n.", "Another structure of this formula, a measured one (COD 2020756) in space group Pmmn, lies 49 meV per atom below the crystal."]}, "run_times": {"this_property": ["r²SCAN single point, 2 runs (14 atoms): 7 s (48 k-points) and 15 s (200 k-points) on 4 vCPUs (AMD EPYC).", "r²SCAN single point with band energies (14 atoms, 48 k-points, bands at 120 k-points): 6 s on 16 vCPUs (AMD EPYC).", "r²SCAN single point with band energies (14 atoms, 48 k-points, bands at 20 k-points): 8 s on 4 vCPUs (AMD EPYC).", "r²SCAN+SOC single point with band energies, 6 runs (14 atoms, 48 k-points): from 7 s (bands at 8 k-points) to 39 s (bands at 93 k-points) on 16 vCPUs (Intel Xeon), summing to 2.0 min.", "Gaussian-process model of a hybrid's correction to the bands, 3 runs: 1 to 2 s each on 4 vCPUs (AMD EPYC), summing to 5 s.", "HSE06+SOC single point with band energies, 2 runs (14 atoms, 24 k-points, light settings): 2.5 min (bands at 18 k-points) and 2.6 min (bands at 12 k-points) on 16 vCPUs (Intel Xeon).", "BoltzTraP2, band interpolation and Boltzmann transport (14 atoms, 12 bands, 237 irreducible k-points): 5 s on 4 vCPUs (AMD EPYC).", "BoltzTraP2, band interpolation and search for valleys (14 atoms, 12 bands, 237 irreducible k-points): 3 s on 4 vCPUs (AMD EPYC).", "Together these used 2.0 vCPU-hours."]}}